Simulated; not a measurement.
{"formula": "Ca2NiPd3Sn4", "space_group": "P-4m2", "property": "Mössbauer parameters", "of": {"nucleus": "119Sn"}, "method": {"name": "r²SCAN", "program": "dft", "known_error": "In our tests its isomer shifts missed 27 measured ones by 0.12 mm/s on average, and its splittings were typically a quarter off, and too large for tin(II)."}, "notes": ["The parameters are for atoms at rest. Velocities are for the γ ray of 23.87 keV. The splitting has the sign of eQVzz, for the excited level's tabulated quadrupole moment Q of −132 mb (Stone, IAEA, INDC(NDS)-0833, 2021). A site's number counts its element's sites in the structure's order.", "The isomer shift is against CaSnO₃ or SnO₂, from the density at the nucleus by a straight line that is fitted to the measured shifts of 27 sites. How well it ranks similar crystals hasn't been tested.", "Spin–orbit coupling is left out, which can move the gradients at and beside Sn. In our tests it moved some heavy elements' by next to nothing, and Bi's in Bi₂Se₃ by over half."], "structure": {"cell": {"a": 4.473, "c": 10.876}, "sites": [["Ca", "2g", 0, 0.5, 0.2395], ["Ni", "1a", 0, 0, 0], ["Pd", "1b", 0.5, 0.5, 0], ["Pd", "2g", 0, 0.5, 0.6389], ["Sn", "1c", 0.5, 0.5, 0.5], ["Sn", "1d", 0, 0, 0.5], ["Sn", "2g", 0, 0.5, 0.8802]], "relaxed_in": "r²SCAN", "starting_structure": "a calculated one from the Alexandria database"}, "values": {"sites": {"Sn1": {"isomer_shift_mm_per_s": 1.8, "quadrupole_splitting_mm_per_s": 1.04, "Vzz_1e21_V_per_m2": -12.6, "asymmetry": 0, "Vzz_axis": "along c"}, "Sn2": {"isomer_shift_mm_per_s": 1.8, "quadrupole_splitting_mm_per_s": 1.05, "Vzz_1e21_V_per_m2": -12.7, "asymmetry": 0, "Vzz_axis": "along c"}, "Sn3": {"isomer_shift_mm_per_s": 1.77, "quadrupole_splitting_mm_per_s": -0.09, "Vzz_1e21_V_per_m2": 0.99, "asymmetry": 0.65, "Vzz_axis": "at right angles to c"}}, "mean_isomer_shift_mm_per_s": 1.79}, "ground_state": {"method": "r²SCAN", "program": "dft", "energy_above_hull_meV_per_atom": 47, "magnetic_order": "none"}, "notes_on_the_results": {"notes": ["At Sn3, a coarser mesh of k-points changes the quadrupole splitting by 0.01 mm/s.", "By Löwdin's projections, Sn1's valence shell holds 1.40 s and 2.82 p electrons, of which the p orbital along the axis of Vzz holds 1.11 electrons, and the two across it 0.86 each on average; Sn2's valence shell holds 1.40 s and 2.82 p electrons, of which the p orbital along the axis of Vzz holds 1.11 electrons, and the two across it 0.85 each on average; Sn3's valence shell holds 1.44 s and 3.05 p electrons, of which the p orbital along the axis of Vzz holds 1.01 electrons, and the two across it 1.02 each on average. These counts move charge from anions to cations, so they compare only between sites with like neighbours, and to about 0.03 electron. In our tests such counts followed large changes of a gradient, but not always those of about 10%. In a few test crystals an s electron was worth about +3.6 mm/s of shift, and a p electron −0.4."]}, "run_times": {"this_property": ["r²SCAN single point with electric field gradients (10 atoms, 1,960 k-points): 33 s on 16 vCPUs (AMD EPYC).", "r²SCAN single point with electric field gradients (10 atoms, 784 k-points): 39 s on 4 vCPUs (AMD EPYC).", "r²SCAN single point (10 atoms, 384 k-points): 66 s on 4 vCPUs (Intel Xeon).", "Together these used 16 vCPU-minutes."]}}